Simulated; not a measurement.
{"formula": "Cs3K(SeO3)2", "space_group": "P-3m1", "property": "orbital make-up of the electronic states", "method": {"name": "r²SCAN, with Löwdin's projections of the states", "program": "our DFT code", "known_error": "In our tests on 61 crystals, our DFT code and VASP agreed within 0.05 eV on a centre and 1 point on a share nine times in ten, but another choice of orbitals often changes a share by 10 to 60% of itself, and typically moves a centre by 0.1 eV, or by 0.3 for an early metal's d and 0.7 for a metal's p."}, "notes": ["Our DFT code projects the states on free atoms' orbitals, made orthogonal by Löwdin's method, and our own script averages over energy, so counts and shares are approximate.", "A shell's centre is the mean energy of the middle 80% of its filled states, over all its element's atoms, and its marks are the means around their 10% and 90% points. Its count includes its share of the bonds, so a formally empty shell has one too.", "What a shell has below the lowest energy that is counted, as in the 2s bands of N, O and F, is left out, so its count can be short.", "Energies are from the valence-band top, and states are counted down to −12 eV, or −17 for Cs 5p and K 3p. A shell may have gaps between its marks, so its centre is a mean and needn't be a level. Weight in a distant band can pull a mark far out, and the centre too.", "The shares of the highest filled and the lowest empty state are means over any states that are degenerate with them. Those within 0.3 eV can differ, since a flatter band nearby can outweigh that state.", "The empty d shell of Cs isn't projected on, so the other atoms' shares take in part of that weight.", "These states are calculated without spin–orbit coupling, which would split Cs 5p and Se 4p.", "The remaining notes are on the crystal's structure and ground state.", "The gap in r²SCAN is typically 20 to 30% too narrow, by our tests."], "caution": "Some of these results are doubtful; see the notes after them.", "values": {"filled_shells": {"Cs 5p": {"electrons_per_atom": 6.0, "centre_eV": -6.83, "lower_mark_eV": -7.1, "upper_mark_eV": -6.2}, "K 3p": {"electrons_per_atom": 6.0, "centre_eV": -11.93, "lower_mark_eV": -12.0, "upper_mark_eV": -11.7}, "Se 4p": {"electrons_per_atom": 2.2, "centre_eV": -4.35, "lower_mark_eV": -6.1, "upper_mark_eV": -1.5}, "O 2p": {"electrons_per_atom": 5.0, "centre_eV": -1.93, "lower_mark_eV": -5.2, "upper_mark_eV": -0.4}}, "shares_within_0.3_eV_of_the_valence_band_top_percent": {"O 2p": 72, "Se 4p": 11, "the rest": 16}, "shares_within_0.3_eV_of_the_conduction_band_bottom_percent": {"Se 4p": 29, "O 2p": 18, "the rest": 53}, "shares_of_the_highest_filled_state_percent": {"O 2p": 76, "Se 4p": 10, "the rest": 14}, "shares_of_the_lowest_empty_state_percent": {"Se 4p": 36, "O 2p": 19, "the rest": 45}}, "structure": {"cell": {"a": 6.418, "c": 7.827}, "sites": [["Cs", "1a", 0, 0, 0], ["Cs", "2d", "1/3", "2/3", 0.3434], ["K", "1b", 0, 0, 0.5], ["Se", "2d", "1/3", "2/3", 0.8037], ["O", "6i", 0.1947, 0.8053, 0.7128]], "relaxed_in": "r²SCAN", "starting_structure": "a calculated one, made by putting other elements into a structure from the Materials Project or the Crystallography Open Database and relaxing it with the learned potential PET-OMat"}, "ground_state": {"method": "r²SCAN", "program": "our DFT code", "energy_above_hull_meV_per_atom": 0, "magnetic_order": "none"}, "notes_on_the_results": {"notes": ["The highest energy at which Cs 5p holds most of the states is −6.52 eV, and the next band begins 1.55 eV above that. The highest energy at which K 3p holds most of the states is −11.87 eV, and the next band begins 1.75 eV above that.", "The rest of the states lies in shells that aren't named, such as most elements' outer s, or in no orbital, as between the atoms. At the conduction-band bottom it is so large that the named shells are a poor description. Most metals' empty p shells aren't projected on, so their neighbours' counts and shares take in part of that weight."]}, "run_times": {"this_property": ["Our DFT code, r²SCAN single point with density of states (12 atoms, 100 k-points, 700-point k-mesh for the density of states): 9 s on 16 vCPUs (AMD EPYC)."]}}